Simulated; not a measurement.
{"formula": "SrLa3Mn3CrO12", "space_group": "R3", "property": "band gap and magnetic moments under pressure", "method": {"name": "r²SCAN+U (U = 1.7 eV on Mn and 1 eV on Cr), from cells of slightly less and more volume with the shape and atoms relaxed, at 0 K", "program": "dft", "known_error": "In our tests of r²SCAN on nine mostly stiff crystals without moments, the gap's dE/d ln V was on average 1.0 eV from the measured one and its dE/dP 7 meV per GPa, though a soft crystal's error per GPa can be many times that, and those tests say nothing of a magnet's slopes."}, "notes": ["The remaining notes are on the crystal's structure and ground state.", "In our tests on oxides, the gap in r²SCAN with a U missed measured ones by 0.5 eV on average, and was about as often too wide as too narrow.", "r²SCAN+U can choose the wrong magnetic order, or give one to a crystal that really has none."], "caution": "Some of these results are doubtful; see the notes after them.", "structure": {"cell": {"a": 5.517, "c": 26.697}, "sites": [["Sr", "3a", 0, 0, 0.0002], ["La", "3a", 0, 0, 0.252], ["La", "3a", 0, 0, 0.4993], ["La", "3a", 0, 0, 0.7481], ["Mn", "3a", 0, 0, 0.3752], ["Mn", "3a", 0, 0, 0.6252], ["Mn", "3a", 0, 0, 0.8744], ["Cr", "3a", 0, 0, 0.1249], ["O", "9b", 0.0033, 0.5577, 0.4999], ["O", "9b", 0.0103, 0.5451, 0.0012], ["O", "9b", 0.114, 0.3405, 0.085], ["O", "9b", 0.1169, 0.3399, 0.5806]], "relaxed_in": "r²SCAN+U (U = 1.7 eV on Mn and 1 eV on Cr)", "starting_structure": "a calculated one from the Alexandria database"}, "values": {"gap_slope_with_pressure_meV_per_GPa": -9.6, "gap_slope_with_log_volume_eV": 1.72, "least_direct_gap_slope_with_log_volume_eV": null, "log_moment_slope_with_log_volume": 0.34, "hydrostatic_bulk_modulus_GPa": 179}, "ground_state": {"method": "r²SCAN+U", "program": "dft", "energy_above_hull_meV_per_atom": 9, "band_gap_eV": 0.46, "magnetic_order": "ferrimagnetic"}, "notes_on_the_results": {"notes": ["With 2% less and more volume (steps of 0.02 in ln V), and the shape and atoms relaxed, in the same magnetic order, the pressure changes by +3.74 and −3.41 GPa, which is a bulk modulus of 179 GPa. Each 1% of volume changes a by 0.32% and c by 0.35%.", "The r²SCAN+U gap changes by −34 meV when squeezed and by +35 meV when stretched, so dE/d ln V is 1.72 eV and dE/dP is −9.6 meV per GPa.", "The least direct gap is given no slope, since the cell folds the bands of a smaller one.", "The integral of the spin density's size, which is 0.74 μB per atom, changes by −0.66% when squeezed and by +0.69% when stretched, so d ln m/d ln V is 0.34. The net moment doesn't change.", "Its elastic constants didn't settle whether the structure is mechanically stable, and these results are for it with its symmetry kept."]}, "run_times": {"this_property": ["r²SCAN+U relaxation in a fixed cell, 5 runs (20 atoms, 196 k-points, spin-polarised): from 32 s (1 step) to 93 s (6 steps) on 16 vCPUs (AMD EPYC), summing to 5.9 min.", "r²SCAN+U single point with band energies, 3 runs (20 atoms, 196 k-points, bands at 40 k-points, spin-polarised): 29 to 42 s each on 16 vCPUs (AMD EPYC), summing to 1.8 min.", "Together these used 2.0 vCPU-hours."]}}